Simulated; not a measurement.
{"step": "SiF2* → SiF* + F*", "face": "Mo(111)", "about": "Part of a network of reactions for the thermal atomic layer deposition of Mo on itself. The slab was cut from the crystal at rev-vdW-DF2's lattice (a = 3.149 Å), and is 9.7 Å thick, with its lowest 50% of atoms held. In rev-vdW-DF2 its surface energy is 8% above that of the lowest face that was tried, (110). In rev-vdW-DF2's tests of this slab with Cl, CO and an adatom, a finer k-mesh than the energies' moved an energy of adsorption by up to 0.03 eV (1.5%), a wider cell (where the site was the same) by 0.010 eV (0.6%), and more held layers by 0.06 eV (3.7%), where the percentages are of those energies' mean size.", "method": "Plane-wave PAW DFT in our DFT code. rev-vdW-DF2 made the structures and vibrations, from starts that learned potentials proposed, and r²SCAN+rVV10, optB88-vdW and RPBE are single points on those structures. optB88-vdW is close kin to rev-vdW-DF2, so their agreement shows little, and RPBE has no dispersion, so it binds large fragments too weakly. A star marks what is adsorbed. Each fragment is alone in its cell on a clean face, where a film that grows is crowded and rough. Energies are electronic, with no zero-point energy unless they say so. The slab is Mo84, with its lowest 42 atoms held, in a cell of 1.20 nm² by 25 Å, with a dipole correction. Its k-mesh is 2×2 shifted for structures and 3×3 shifted for energies, which are extrapolated from a Gaussian smearing of 0.2 eV. Each energy had a search for lower electronic states. rev-vdW-DF2's also tested for a magnet, and the other methods have spin only where it found one. Wavenumbers are with the slab held still, so by the reduced mass the stretch of a bond to one of its atoms is too low, by up to about half where that atom is much the lighter. Reactants and products are each at their lowest found, and apart, from runs that aren't among those timed here. Free molecules and solids were relaxed in rev-vdW-DF2 too, in cells and meshes of their own, and each method has one cutoff for them and the slab. Atoms count as bonded within 1.22 times the sum of their covalent radii plus 0.1 Å, and hollows of different stacking aren't told apart.", "search": "The learned potential PET-MAD began 18 scans and 40 guesses with the bonds half made, and refined the lowest, which it also tried at 24 other places. Another learned potential climbed from 32 copies of the lowest tops. DFT tried 2 of the lowest paths, and a lower one may exist. Moves between sites and conformers are taken to be faster than the step. One calculator jumped between all these structures, which is the likely cause of any warning on its trajectory's energy.", "known_errors": ["Against 15 barriers of small molecules on Ru, Rh, Ir and NiAl, derived from measurements (three are those of functionals that match molecular beams, one of them RPBE), the mean absolute error was 0.41 eV (46% of the mean size) in rev-vdW-DF2, 0.50 (55%) in r²SCAN+rVV10, 0.35 (39%) in optB88-vdW and 0.16 (18%) in RPBE. On average rev-vdW-DF2 put the 7 from the gas 0.56 eV (77%) too low, the 5 splittings on the surface 0.29 eV (31%) too low and the 3 recombinations 0.28 eV (22%) too high. In rev-vdW-DF2, 29 differences between them of over 0.2 eV (0.87 on average) were 58% off, and 86% had the right sign. So rev-vdW-DF2 missed our pass mark (0.2 eV and 25%, with differences under 50% off and 85% right in sign). RPBE met it. Trends between faces are barely tested. No measured case had a halogen, a precursor or a large ligand, or was on Mo or a silicide.", "A random 162 steps were searched again on PET-MAD alone, about three times as hard and from another seed. In rev-vdW-DF2 its top was over 0.1 eV lower (about 14% of a typical barrier) in 24, and that much higher in 11. Only 10 of the lower ones were converged saddles that lead to the products, and those were at most 0.5 eV lower.", "As a test of the program alone, VASP made r²SCAN+rVV10 single points on the same structures for 1099 steps of smaller fragments without spin. Its barriers differed from our DFT code's by a mean 0.004 eV (0.6% of their mean size), and by at most 0.03."], "outcome": "The top is a saddle that was converged on DFT's forces, with a negative curvature along its mode. DFT relaxations from its two sides gave the structures before and after it. Those could stop at 0.05 eV/Å, so either may be a shelf and no true minimum.", "top_above_the_reactants_eV": {"rev-vdW-DF2": 0.24, "r²SCAN+rVV10": 0.31, "optB88-vdW": 0.25, "RPBE": 0.18, "range": "0.13 eV, 53% of their mean size (0.07 eV without RPBE)"}, "top_above_the_free_molecule_eV": {"rev-vdW-DF2": -2.76, "r²SCAN+rVV10": -3.33, "optB88-vdW": -2.64, "RPBE": -2.23, "range": "1.10 eV, 40% of their mean size (0.69 eV without RPBE)", "signs": "agree"}, "reaction_energy_eV": {"rev-vdW-DF2": -0.26, "r²SCAN+rVV10": -0.16, "optB88-vdW": -0.27, "RPBE": -0.53, "range": "0.37 eV, 121% of their mean size (0.11 eV without RPBE)", "signs": "agree"}, "rates": {"about": "By transition-state theory, at kT/h over the highest in free energy of the top and the two sides, with no tunnelling, diffusion or count of equivalent paths. Where two fragments meet, a constant is per site, and is to be multiplied by both coverages. The adsorbate's atoms vibrate harmonically on a rigid slab, with imaginary modes and those under 50 cm⁻¹ raised to that, which understates the entropy of what is loosely bound.", "°C": [200, 300, 400], "forward": {"rev-vdW-DF2_zero_point_change_to_the_top_eV": -0.02, "rev-vdW-DF2_prefactor_over_the_top_at_300_°C_per_s": "7.4e+12", "log10_rate_constant_per_s": {"rev-vdW-DF2": [10.5, 10.9, 11.2], "r²SCAN+rVV10": [9.8, 10.3, 10.7], "optB88-vdW": [10.5, 10.9, 11.2], "RPBE": [11.2, 11.5, 11.7], "range": [1.4, 1.2, 1.0], "range_without_RPBE": [0.7, 0.6, 0.5]}}, "backward": {"rev-vdW-DF2_zero_point_change_to_the_top_eV": 0.0, "rev-vdW-DF2_prefactor_over_the_top_at_300_°C_per_s": "5.2e+11", "log10_rate_constant_per_s": {"rev-vdW-DF2": [6.4, 7.3, 8.0], "r²SCAN+rVV10": [6.8, 7.6, 8.2], "optB88-vdW": [6.2, 7.2, 7.8], "RPBE": [4.2, 5.5, 6.4], "range": [2.6, 2.1, 1.8], "range_without_RPBE": [0.6, 0.4, 0.4]}}, "from_the_gas": {"about": "Of an ideal gas that is trapped at every collision, and then either leaves or takes this step, on 15 sites a nm².", "collisions_per_site_and_s_at_10_Pa": [9900.0, 9000.0, 8300.0], "log10_chance_per_collision": {"rev-vdW-DF2": [0.0, 0.0, 0.0], "r²SCAN+rVV10": [0.0, 0.0, 0.0], "optB88-vdW": [0.0, 0.0, 0.0], "RPBE": [0.0, 0.0, 0.0], "range": [0.0, 0.0, 0.0], "range_without_RPBE": [0.0, 0.0, 0.0]}}}, "in_rev-vdW-DF2": {"apart": {"SiF2*": "F to 1 Mo (×2); Si to 6 Mo", "F*": "F to 1 Mo", "SiF*": "Si to 7 Mo"}, "along_the_path": {"before": {"eV_against_the_top_on_the_structures_mesh": -0.23, "parting_F1–Si2_Å": 1.75, "bonded": "F to 1 Mo (×2); Si to 6 Mo"}, "top": {"eV_against_the_top_on_the_structures_mesh": 0.0, "parting_F1–Si2_Å": 2.29, "bonded": "F to 1 Mo (×2); Si to 6 Mo"}, "after": {"eV_against_the_top_on_the_structures_mesh": -0.26, "parting_F1–Si2_Å": 3.36, "bonded": "F to 1 Mo (×2); Si to 7 Mo"}}, "at_the_top": {"bonds_to_the_slab_Å": {"F1–Mo(s)": [2.0], "Si2–Mo(s)": [2.5, 2.5, 2.83, 2.86, 2.93, 2.94], "F3–Mo(s)": [2.39]}, "own_bonds_Å": {"F1–Si2": 2.29, "Si2–F3": 1.71}, "bader_charge_e": -1.01, "bader_charges_e": {"F1": -0.71, "Si2": 0.56, "F3": -0.86}, "work_function_eV": {"clean": 4.27, "with_it": 4.68}, "d_band_centre_of_the_bonded_atoms_when_clean_eV": -0.16, "largest_move_of_a_slab_atom_Å": 0.14, "wavenumbers_cm-1": "164i 98 130 135 197 223 256 457 610", "structure_Å": "F1 0.00 0.00 2.01; Si2 1.19 1.62 0.91; F3 2.41 1.07 1.98; Mo(s) -0.44 -0.57 0.14; Mo(s) 1.26 1.38 -1.58; Mo(s) -1.26 1.87 -0.68; Mo(s) 2.94 3.34 -0.70; Mo(s) 0.41 3.83 0.04; Mo(s) 3.82 0.90 0.06"}}, "notes": ["No barrier was sought between the gas and its adsorbed state."], "run_times": ["a search for a fragment's poses with the learned potential PET-MAD (87 atoms): 448 s on 16 vCPUs (AMD EPYC).", "a search for a step's saddles with the learned potential PET-MAD (87 atoms): 959 s on 16 vCPUs (AMD EPYC).", "rev-vdW-DF2 search for a saddle and its ends in our DFT code, with the learned potential PET-MAD choosing the steps (87 atoms): 896 s on 16 vCPUs (Intel Xeon).", "rev-vdW-DF2 relaxation of a slab in our DFT code (84 atoms): 71 s on 16 vCPUs (Intel Xeon).", "rev-vdW-DF2 single point on a slab in our DFT code, with a search for lower electronic states, 3 runs (84 to 87 atoms): 55 to 929 s each on 16 vCPUs (AMD EPYC, Intel Xeon).", "r²SCAN+rVV10 single point on a slab in our DFT code, with a search for lower electronic states, 2 runs (84 to 87 atoms): 183 to 232 s each on 16 vCPUs (AMD EPYC).", "optB88-vdW single point on a slab in our DFT code, with a search for lower electronic states, 2 runs (84 to 87 atoms): 81 to 258 s each on 16 vCPUs (Intel Xeon).", "RPBE single point on a slab in our DFT code, with a search for lower electronic states, 2 runs (84 to 87 atoms): 62 to 168 s each on 16 vCPUs (AMD EPYC, Intel Xeon).", "searches for saddles and their ends with a learned potential, and not DFT (87 atoms): 22 s on one shared H100.", "rev-vdW-DF2 force constants of an adsorbate by finite differences in our DFT code (87 atoms): 251 s on 16 vCPUs (AMD EPYC)."]}